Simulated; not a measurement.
{"film": "amorphous Ga₂O₃", "defect": "a proton", "series": "Protons in whole cells of amorphous In–Ga–Zn oxides, from film to film", "method": "Plane-wave PAW DFT in our DFT code, at the one k-point (¼, ¼, ¼) and at the film's own fixed lattice. r²SCAN found the structures, with the middle of a smooth cutoff at 330 eV in the searches and then at 540 eV. HSE06, DD-PBE0 and HISS are single points at those structures, at 510 eV. DD-PBE0 has 1/ε∞ = 0.307 of exact exchange, by the film's calculated ε∞, and HISS is a double range-separated hybrid. An even number of electrons was relaxed without spin, and then tested for a lower magnetic state in r²SCAN, but not in the hybrids. \"HSE06, relaxed\" has each structure converged again in HSE06. The search alone was at the k-point (½, ½, ½). A site is named by the metals about its O in the perfect film. The proton was relaxed from three starts on every O, and from more on the lower ones, with no anneal of the film. The hydride was relaxed in holes throughout the cell, and again about the lowest. A minimum or a hop wasn't kept if its atoms that move over 0.5 Å are 20 or more, and form a chain across the cell, and so join their own images. A glass can relax for good when it's disturbed. So at low or limiting minima the defect was undone and the film relaxed, and any gain of over 0.05 eV was added back there, and at each minimum that is nearer to that film than to the first. That test can miss a gain, so a low site may still owe some of its depth to one. It can also find a gain that a form hadn't taken, which puts that form too high. At −1, H was also searched throughout the cell as a hydroxyl beside two electrons that metals trap, mostly by drawing two metals together as the O between them made way. That search was at (¼, ¼, ¼), and passed over any form whose undoing left the glass itself lower. Each such form has its own correction for images. It had no hops, so how fast it arises is unknown. Hops between those minima were then tried in rounds, the likeliest to carry the flow first, by nudged elastic bands or from guessed saddles, and each saddle was converged and relaxed down both sides. It gets the lesser of their gains, and lies no lower than either. A converged elastic band also joins its own ends, at its top, and a low one that failed to was run longer, with twice the images. A band can step over a narrow saddle or a gain, or pass through a minimum or a hop that spans the cell, and so may join its ends too low. The search paired only minima whose O lie within 3.5 Å in the perfect film, and tried at most two hops between two O. But the film can shift two O together, so a last stage also allowed pairs whose O lie further apart, and any hop that was guessed to be low. It tried those that were likely to lower the way across, in up to six rounds. The long-range barrier is the top of the lowest way that was found from a site to its own periodic image, over the cell's lowest site, without the zero-point energy. The diffusivity D is that of one defect in equilibrium on the whole periodic network, as the mean of three axes. The search aims at the lowest way in any direction, so D is often that of one channel, which repeats from cell to cell. Rates are from harmonic transition-state theory with quantum modes and no thermal expansion, times Skodje and Truhlar's tunnelling factor for a parabolic barrier. A prefactor is one saddle's rate divided by exp(−barrier/kT), so it includes the zero-point energy, which the barrier leaves out. Every method's rate has r²SCAN's prefactor, in which any other mode within 15 cm⁻¹ of zero counts as 15. The modes are the whole cell's, at the search's settings. A site's share of the time includes its vibrations' free energy, and a rate from the lowest site counts only for that site's share. Only the sites and saddles that matter most were converged at 540 eV, and have their own hybrids and modes. The rest keep the search's energies, moved as those moved on average, though a hybrid can reorder them by a few tenths of an eV. A linear fit of ours, of the hybrids' energies to interatomic distances, then picked any further minima of charge +1 that a hybrid might put under the lowest, and up to three of those were converged too. One was passed over if it lay in another relaxed film, or if its own or a neighbour's undoing showed a gain in r²SCAN, or by that fit one of over half its depth in a hybrid. No value is the fit's. It also picked saddles to converge, where their assumed heights made a hybrid's way across seem too low or too high. A step's free energy is never taken as lower than that of either end. Where unconverged minima more than halved D in that way, the weightiest were converged too. A missed hop would make D too low, and a missed deeper site too high. A real film also has rarer and deeper sites than one cell, and other defects that trap, so fewer defects should move more slowly there. A formation energy has the Fermi level at the same method's conduction edge, with the atoms at rest, counts O from ½O₂ and H from ½H₂, and has Kumagai and Oba's correction for a charge's images, as the mean over the cell's converged structures at that charge. The level is the Fermi level at which the lowest forms that were found at the two charges tie, wherever they lie in the cell. It's counted from that edge, so one in the gap is negative. D at the edge is for the Fermi level at the conduction edge, if the proton freely becomes the cell's lowest hydride or, where that was searched, its lowest hydroxyl beside two trapped electrons, which are assumed not to move. It counts H's own three modes in each. A hydride can in fact hop, which may raise it by several decades where the (+1/−1) level is in the gap, while a lower form at −1 would lower it. In, Ga and Zn count as bonded to O within 2.65, 2.35 and 2.5 Å, and to H within 2.45, 2.2 and 2.25. A bond to O is broken or made if it passes that by 0.15 Å on both sides.", "film's_making": "The film is modelled by 8 cubic, periodic and stoichiometric cells of 180 atoms, with no surface and no hydrogen of their own. A learned potential cooled each from a melt, at 10 K/ps from 1,900 to 700 K, at no pressure. r²SCAN relaxed the cells to zero pressure, though a cube keeps a shear stress of about 1 GPa, and aged them: it put a vacancy (neutral, and +2) or a proton at each O, or a hydride beside each metal atom, relaxed, undid that and relaxed again, and kept any form that was over 0.04 eV lower with no O–O or metal–metal bond. A wider search can still find lower ones. A sputtered or ALD film isn't made so, and its structure may differ.", "known_errors": "In six cells of different compositions, r²SCAN's search went on with more starts at every O and about 70% more hops, but within its limits on which minima it pairs. That moved the barrier by at most 0.04 eV (3%), and D at 300 °C by at most 0.4 of a decade. An anneal by a learned potential, of 32 ps at up to 900 K, then led to a deeper site in two, by 0.12 and 0.18 eV (9 and 15% of the barrier, and about a decade in D), or in all six, by up to 0.5, if changes that span the cell count. In 14 cells the lowest site and the two weightiest saddles were converged again in a cell eight times as large, in r²SCAN at the lower cutoff and with no new search. The heights of 27 saddles moved by 0.12 eV (root mean square; 9% of the mean barrier), and by up to 0.3, while 1 didn't converge. None of those cells was of lowered density. Some of a site's depth in a hybrid may be a gain of the film's that r²SCAN lacks. The remaining tests were of single hops in such films. At the full cutoff and with opposite finite differences, 12 hops' r²SCAN prefactors moved by 0.08 of a decade (root mean square; 20%), but the harmonic approximation itself wasn't tested. At the same structures, 31 r²SCAN barriers differed in VASP by 0.05 eV (root mean square; 6%). Against the RPA at the same structures, 36 barriers of defects with H were on average 12% lower in r²SCAN, and 7 to 8% in HSE06 and DD-PBE0, while HISS's scattered by 12%. For 24 of bare vacancies, the root mean square difference was 5% in HSE06 and DD-PBE0, 10% in r²SCAN and 14% in HISS.", "lab_check": "For H⁺ in crystalline In₂O₃, HSE06's diffusivity at 450 °C was 6 times the measured one, within our bar of 30 times, but its activation energy was 44% (0.21 eV) too high, which misses our bar of 25%. In amorphous InGaZnO₄, HSE06's diffusivity (a geometric mean of eight cells) was off from four measured ones by a factor of 12 (from the logarithms' root mean square), within the bar of 30, being about 12 times too low at 100 °C and 19 times too high at 400. Its activation energy was 54% (0.44 eV) over the slope through those four, which misses the bar of 25%, and the other methods' were 46 to 68% over. The search was widened after the first comparison, in which HSE06 had a factor of 14 and 61%. The four are from one study, by way of a later paper's figure, of films rich in H whose ratio we took to be 1:1:1, and don't lie on one line: deuterium's slope up to 200 °C is 0.89 eV, and H's from 300 °C is 1.29. In crystalline ZnO, where we set no bar as measured slopes disagree, HSE06's diffusivity at 300 °C was about 85 times two measured ones, which traps may lower. Models of films' anneals and transistors' drift that were built on like calculations have missed their tests against measurements.", "cell": {"name": "cell 2", "atoms": "Ga72 O108", "side_Å": 12.88, "film's_density_g/cm³": 5.26, "defects_per_cm³": "5e+20"}, "search": "480 relaxations and 455 tried hops (5 of them in the last stage) gave 355 minima and 332 saddles that were kept. Of those, 7 sites and 12 tops were converged at 540 eV and kept, which in r²SCAN at 300 °C have 98% of the defect's time and 87% of the resistance. The main ones are given.", "lowest_sites": [{"site": "O 131 (Ga3)", "hydrogen": [{"nearest_O_Å": 0.975, "next_O_Å": 1.73, "between_those_O_Å": 2.65, "nearest_O's_metals": "Ga at 1.87 Å (4 O), Ga at 1.91 Å (5 O)", "Bader_charge_e": 0.63}], "film's_change": {"furthest_move": "Ga by 1.30 Å", "move_over_0.5_Å": "1 Ga and 1 O", "bonds_broken": "1 Ga–O", "bonds_made": "2 Ga–O"}, "over_the_lowest_eV": {"r²SCAN": 0.0, "HSE06": 0.0, "DD-PBE0": 0.0, "HISS": 0.0, "HSE06, relaxed": 0.0}, "share_of_the_defect's_time_in_r²SCAN": {"100 °C": "88%", "400 °C": "61%"}}, {"site": "O 76 (Ga2)", "hydrogen": [{"nearest_O_Å": 0.969, "next_O_Å": 2.25, "between_those_O_Å": 2.65, "nearest_O's_metals": "Ga at 1.86 Å (5 O), Ga at 1.95 Å (5 O)", "Bader_charge_e": 0.6}], "film's_change": {"furthest_move": "O by 0.66 Å", "move_over_0.5_Å": "1 O", "bonds_made": "1 Ga–O"}, "over_the_lowest_eV": {"r²SCAN": 0.06, "HSE06": 0.06, "DD-PBE0": 0.04, "HISS": 0.05, "HSE06, relaxed": 0.06}, "share_of_the_defect's_time_in_r²SCAN": {"100 °C": "8%", "400 °C": "14%"}}], "lowest_way_across_in_r²SCAN": {"steps": 20, "sites": "O 149 (Ga3), O 95 (Ga3), O 170 (Ga3), O 85 (Ga3), O 169 (Ga3), O 159 (Ga3), O 131 (Ga3), O 113 (Ga3), O 158 (Ga3), O 149 (Ga3)"}, "limiting_steps": [{"step": "the proton moves to another O, with its O–H bond whole at the top", "top": "a saddle", "sites": ["Ga3", "Ga3"], "H_moves_Å": 2.11, "film's_change": {"furthest_move": "Ga by 1.34 Å", "move_over_0.5_Å": "1 Ga and 1 O", "bonds_broken": "2 Ga–O", "bonds_made": "1 Ga–O"}, "hydrogen": [{"nearest_O_Å": 0.98, "next_O_Å": 2.12, "between_those_O_Å": 2.66, "nearest_O's_metals": "Ga at 1.86 Å (4 O), Ga at 1.93 Å (4 O)", "Bader_charge_e": 0.62}], "atoms_within_3.5_Å_of_the_moving_H_xyz": "H 0.00 0.00 0.00; O -0.08 -0.19 0.96; O 2.00 0.24 -0.65; O -0.35 1.66 -1.47; Ga 1.56 -1.01 1.32; Ga -0.36 1.55 1.73; Ga 1.40 1.99 -0.84; O -1.86 1.95 0.81; O 1.07 2.48 0.96; O -2.27 -1.36 -1.29; Ga -2.23 -1.86 0.50; O 0.31 -0.76 -2.85; O 1.89 -2.41 0.30; O -0.79 -2.84 1.03; Ga -2.18 2.11 -1.11; Ga -0.96 -2.02 -2.35; O -2.78 -0.67 1.77; Ga -0.67 0.85 -3.18; O 2.73 0.13 2.13", "imaginary_wavenumber_cm⁻¹": 150, "over_the_lowest_site_eV": {"r²SCAN": 1.2, "HSE06": 1.22, "DD-PBE0": 1.23, "HISS": 1.26, "HSE06, relaxed": 1.22}, "prefactor_from_r²SCAN's_lowest_site_THz": {"100 °C": 9.4, "200 °C": 9.4, "300 °C": 9.4, "400 °C": 9.4}, "share_of_the_network's_resistance_in_r²SCAN": {"100 °C": "93%", "400 °C": "56%"}, "sets_the_barrier_in": ["HSE06", "DD-PBE0", "HISS", "HSE06, relaxed"]}, {"step": "the proton moves to another O", "top": "a saddle", "sites": ["Ga3", "Ga3"], "H_moves_Å": 3.04, "film's_change": {"furthest_move": "O by 0.74 Å", "move_over_0.5_Å": "1 O", "bonds_made": "1 Ga–O"}, "hydrogen": [{"nearest_O_Å": 1.191, "next_O_Å": 1.22, "between_those_O_Å": 2.36, "nearest_O's_metals": "Ga at 1.91 Å (4 O), Ga at 1.94 Å (4 O)", "Bader_charge_e": 0.62}], "atoms_within_3.5_Å_of_the_moving_H_xyz": "H 0.00 0.00 0.00; O -1.14 -0.34 0.03; O 1.19 -0.10 -0.24; Ga -0.66 -0.93 -1.72; Ga 1.35 -1.14 1.29; O 0.03 -0.50 2.44; Ga -1.20 0.96 2.03; O -1.30 2.37 0.83; O 0.39 -2.47 -1.52; O 0.22 0.17 -2.91; Ga -2.30 -1.66 0.84; Ga 3.02 0.48 -0.36; O 1.05 -2.96 1.14; O 3.03 -0.41 1.41", "imaginary_wavenumber_cm⁻¹": 778, "over_the_lowest_site_eV": {"r²SCAN": 1.51, "HSE06": 1.49, "DD-PBE0": 1.49, "HISS": 1.46, "HSE06, relaxed": 1.49}, "prefactor_from_r²SCAN's_lowest_site_THz": {"100 °C": 1700.0, "200 °C": 810.0, "300 °C": 510.0, "400 °C": 370.0}, "share_of_the_network's_resistance_in_r²SCAN": {"100 °C": "1%", "400 °C": "7%"}}, {"step": "the proton moves to another O", "top": "a saddle", "sites": ["Ga2", "Ga3"], "H_moves_Å": 2.54, "film's_change": {"furthest_move": "O by 0.55 Å", "move_over_0.5_Å": "1 O", "bonds_broken": "1 Ga–O"}, "hydrogen": [{"nearest_O_Å": 1.217, "next_O_Å": 1.26, "between_those_O_Å": 2.4, "nearest_O's_metals": "Ga at 1.87 Å (4 O), Ga at 1.88 Å (4 O)", "Bader_charge_e": 0.63}], "atoms_within_3.5_Å_of_the_moving_H_xyz": "H 0.00 0.00 0.00; O -0.71 -0.58 -0.80; O 0.21 0.82 0.92; Ga -2.07 0.15 0.26; O 1.13 1.50 -1.61; Ga 1.27 2.30 0.18; Ga -0.17 -1.99 -1.91; O -2.26 1.99 0.45; Ga 0.25 1.52 2.68; O -2.38 -0.90 1.77; O -0.32 -2.80 1.40; O 2.34 -2.17 -0.44; O 3.01 0.36 1.23; Ga -0.21 2.11 -2.74", "imaginary_wavenumber_cm⁻¹": 1090, "over_the_lowest_site_eV": {"r²SCAN": 1.54, "HSE06": 1.56, "DD-PBE0": 1.58, "HISS": 1.61, "HSE06, relaxed": 1.56}, "prefactor_from_r²SCAN's_lowest_site_THz": {"100 °C": 4400.0, "200 °C": 1500.0, "300 °C": 790.0, "400 °C": 520.0}, "share_of_the_network's_resistance_in_r²SCAN": {"100 °C": "1%", "400 °C": "5%"}}, {"step": "the proton moves to another O", "top": "a saddle", "sites": ["Ga3", "Ga3"], "H_moves_Å": 1.37, "film's_change": {"furthest_move": "O by 0.39 Å", "bonds_made": "1 Ga–O"}, "hydrogen": [{"nearest_O_Å": 1.219, "next_O_Å": 1.29, "between_those_O_Å": 2.5, "nearest_O's_metals": "Ga at 1.88 Å (4 O), Ga at 1.91 Å (4 O)", "Bader_charge_e": 0.63}], "atoms_within_3.5_Å_of_the_moving_H_xyz": "H 0.00 0.00 0.00; O 0.12 -0.05 -1.21; O -0.06 0.28 1.26; Ga -1.80 1.05 1.24; O -2.32 -0.80 0.30; O -1.30 2.10 -0.23; Ga 0.34 2.33 -1.21; Ga 1.82 -0.54 -1.87; O 1.91 1.87 -0.38; Ga 0.79 -1.09 2.36; Ga 1.77 1.49 1.44; Ga -1.21 0.33 -2.52; O 2.38 -0.15 1.98; O 1.50 -2.45 1.36; O 3.03 -1.35 -0.81", "over_the_lowest_site_eV": {"r²SCAN": 1.23, "HSE06": 1.26, "DD-PBE0": 1.29, "HISS": 1.3, "HSE06, relaxed": 1.27}, "share_of_the_network's_resistance_in_r²SCAN": {"100 °C": "1%", "400 °C": "2%"}, "sets_the_barrier_in": ["r²SCAN"]}], "long-range_barrier_eV": {"r²SCAN": 1.24, "HSE06": 1.22, "DD-PBE0": 1.24, "HISS": 1.26, "HSE06, relaxed": 1.22}, "its_range_across_methods": {"eV": 0.04, "percent_of_their_mean": 4}, "that_barrier_plus_the_lowest_site's_formation_energy_eV": {"r²SCAN": 0.94, "HSE06": 1.18, "DD-PBE0": 1.73, "HISS": 1.64, "HSE06, relaxed": 1.21}, "level_(+1/−1)_between_the_lowest_forms,_with_H⁻_alone_at_−1,_from_the_conduction_edge_eV": {"r²SCAN": 0.12, "HSE06": -0.11, "DD-PBE0": -0.64, "HISS": -0.51, "HSE06, relaxed": -0.13}, "that_level_with_the_lower_of_H⁻_and_a_hydroxyl_beside_two_trapped_electrons_eV": {"r²SCAN": 0.12, "HSE06": -0.11, "DD-PBE0": -0.64, "HISS": -0.51, "HSE06, relaxed": -0.13}, "methods_agree_on_that_one's_sign": false, "diffusivity": {"100 °C": {"log10_of_D_in_cm²/s": {"r²SCAN": -17.5, "HSE06": -17.8, "DD-PBE0": -18.0, "HISS": -18.3, "HSE06, relaxed": -17.8}, "range_in_decades": 0.8, "log10_of_D_at_the_edge": {"r²SCAN": -17.5, "DD-PBE0": -37.0, "HISS": -33.8, "HSE06, relaxed": -23.0}, "proton's_over_deuteron's_in_r²SCAN": 1.1}, "200 °C": {"log10_of_D_in_cm²/s": {"r²SCAN": -14.1, "HSE06": -14.3, "DD-PBE0": -14.5, "HISS": -14.6, "HSE06, relaxed": -14.3}, "range_in_decades": 0.5, "log10_of_D_at_the_edge": {"r²SCAN": -14.1, "HSE06": -17.9, "DD-PBE0": -29.4, "HISS": -26.8, "HSE06, relaxed": -18.4}, "proton's_over_deuteron's_in_r²SCAN": 1.2}, "300 °C": {"log10_of_D_in_cm²/s": {"r²SCAN": -11.9, "HSE06": -12.0, "DD-PBE0": -12.1, "HISS": -12.3, "HSE06, relaxed": -12.0}, "range_in_decades": 0.4, "log10_of_D_at_the_edge": {"r²SCAN": -11.9}, "proton's_over_deuteron's_in_r²SCAN": 1.3}, "400 °C": {"log10_of_D_in_cm²/s": {"r²SCAN": -10.3, "HSE06": -10.4, "DD-PBE0": -10.5, "HISS": -10.6, "HSE06, relaxed": -10.4}, "range_in_decades": 0.3, "log10_of_D_at_the_edge": {"r²SCAN": -10.4, "HSE06": -12.8, "DD-PBE0": -20.9, "HISS": -19.1, "HSE06, relaxed": -13.2}, "proton's_over_deuteron's_in_r²SCAN": 1.4}}, "Arrhenius_fit_of_D": {"activation_energy_eV": {"r²SCAN": 1.2, "HSE06": 1.23, "DD-PBE0": 1.24, "HISS": 1.27, "HSE06, relaxed": 1.23}, "log10_of_D0_in_cm²/s": {"r²SCAN": -1.3, "HSE06": -1.2, "DD-PBE0": -1.2, "HISS": -1.1, "HSE06, relaxed": -1.2}}, "notes": ["The defect was undone at 34 minima of charge +1, and the film gained under 0.05 eV at each.", "At 1 of these sites and saddles the modes failed, or didn't suit a minimum or a saddle, so the others' stand in."], "run_times": ["rough r²SCAN relaxations of a search, in our DFT code, 40 runs (180 atoms): 52 to 168 s each on 4 vCPUs (AMD EPYC, Intel Xeon).", "rough r²SCAN searches for saddles, from guesses or nudged elastic bands, with their descents, in our DFT code, 150 runs (181 atoms): 711 to 4,361 s each on 4 vCPUs (AMD EPYC, Intel Xeon).", "rough r²SCAN searches for saddles, from guesses or nudged elastic bands, with their descents, in our DFT code, 5 runs (181 atoms): 184 to 875 s each on 8 vCPUs (AMD EPYC, Intel Xeon).", "r²SCAN relaxation and single point, in our DFT code, 7 runs (181 atoms): 12 to 19 s each on one H200.", "single points in HSE06, DD-PBE0, HISS, with the search for lower states, in our DFT code, 18 runs (181 atoms): 39 to 73 s each on one H200.", "HSE06 relaxation and single point, in our DFT code, 7 runs (181 atoms): 19 to 36 s each on one H200.", "the whole cell's rough r²SCAN force constants, by finite differences, in our DFT code, 18 runs (181 atoms): 116 to 186 s each on one H200.", "r²SCAN saddle search and single point, in our DFT code, 11 runs (181 atoms): 13 to 23 s each on one H200.", "HSE06 saddle search and single point, in our DFT code, 11 runs (181 atoms): 25 to 43 s each on one H200.", "the molecule H₂ in each method, in our DFT code (2 atoms): 47 s on one H200.", "r²SCAN saddle search and single point, in our DFT code (181 atoms): 310 s on 8 vCPUs (Intel Xeon).", "single points in HSE06, DD-PBE0, HISS, with the search for lower states, in our DFT code (181 atoms): 45 s on one H100.", "HSE06 saddle search and single point, in our DFT code (181 atoms): 29 s on one H100.", "the whole cell's rough r²SCAN force constants, by finite differences, in our DFT code (181 atoms): 129 s on one H100."]}